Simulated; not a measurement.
{"series": "XPS lines: H beside Sn on the Zn site of amorphous InGaZn₄O₇ in a stack of amorphous Al₂O₃ on amorphous InGaZn₄O₇, by its depth at interface 1, amorphous InGaZn₄O₇ under amorphous Al₂O₃", "what_changes": "its depth, and with it the local bonds and strain, which differ from site to site. The atom with the hole differs too, as each member says", "about": "These values are gathered from the members' own records, and the series may have further members that aren't given here. A pair of members is compared in the methods that have both. The methods disagree on it if two put it in opposite orders, each by more than any stated margin, and it's otherwise too close to tell if one is within that margin. Signs are counted likewise. A percentage is null where the mean size is within the margin. Agreement between methods doesn't show that they're right.", "quantities": [{"quantity": "the change that the defect makes in an atom's O 1s binding energy, in eV, with the defect in charge +3", "methods_and_checks": ["XPS binding energies by ΔSCF in VASP 6.6.1, with plane waves to 420 eV and PAW potentials, in the screened hybrid HSE06, the meta-GGA r²SCAN and the GGA PBEsol, each self-consistent. A binding energy is the total energy with one core electron taken from one atom, less the ground state's, with the atoms held. The valence electrons relax about the hole. The hole is spherical and has no spin, and the other core electrons are frozen, so there are no multiplets, spin–orbit splittings, satellites or widths. The structures were relaxed beforehand in our DFT code's HSE06. The runs have the one k-point (¼, ¼, ¼). The electron leaves the cell, and the hole's periodic images are removed by this study's own solution of Komsa and Pasquarello's model, with the layers' calculated optical permittivities. That leaves a lone hole at its nearest interface, with the thick layer on each side going on for ever, and with any layer of under 8.5 Å between them as it is. No layer has free carriers. The defect has the lowest form that a search found near its site, from starts that were built by rule or proposed by learned potentials. It's named as it was built, and its bonds show what it became. Only a few of the added and near atoms have a hole. Most near ones were picked for a bond to an added atom or for the largest change of their potential in our DFT code, so they aren't typical. Each charge has the spin that a search for lower electronic states found in our DFT code, and keeps it with the hole. Of the charges that stayed at the defect, those given are up to three that HSE06 has lowest as the Fermi level crosses the upper half of the gap of amorphous InGaZn₄O₇, with the one at its top, and the neutral one of a bare O vacancy. None under −4 was tried, and those over +4 only for some impurities and added protons. The defect's own images are removed by that model too, with static permittivities, and its cell is lined up with the clean stack at the far atoms. Each binding energy is calculated as a difference from the same line in a gas, and put on an absolute scale by the measured O 1s at 539.9 eV in H₂O (as given in Huang, J. Chem. Theory Comput., 20, 7990, 2024). A shift uses no measured value. The valence edge of amorphous InGaZn₄O₇ is its bulk's, at the layer's middle in the clean stack, in each functional's own bands, and a crystal's includes spin–orbit coupling. Its distance from this cell's last filled level is our DFT code's, with r²SCAN's for PBEsol. A measurement from the Fermi level is higher by that level's height over the edge. Against measurements, this study's HSE06 values (r²SCAN's at metals) were off on average by 0.32 eV (28.4%) in 55 shifts of atoms at interfaces or defects (with the right sign in 50 of the 51 of 0.3 eV or more), 0.33 eV (12.1%) in 16 shifts between layers (with the right sign in 16 of the 16 of 0.3 eV or more) and 0.42 eV (42% of a typical shift of 1 eV) in 38 lines counted from another element's or from a metal's Fermi level. Our marks are 25% with nine right signs in ten for each of the first two groups, and 0.5 eV for the third. By those, the first misses. Without GeO₂'s values, whose miss led us to change Ge's PAW file, the first group was 0.29 eV (26.6%) off, and the first misses. 49 more measured values have no calculated one. A measured peak's assignment to a bonding is itself often inferred, and some were measured on another shell, as Ga's and Ge's 3d. Of the shifts in the first two groups, O's 12 were 0.50 eV (32.1%) off. As a test of the frozen core, HSE06's shifts between gas molecules were set against all-electron ΔSCF in PySCF: O 1s was, on average over 15 shifts, 0.02 eV (1%) off. Each value is one atom's, in one small model, and atoms of one bonding differ by a few tenths of an eV in a glass. The core is frozen but for the hole."], "members": [{"member": "Sn in place of Zn, with H (built at Zn45), 3.3 Å into the amorphous InGaZn₄O₇ from interface 1: O112, bonded to the added H, with bonds to three Zn and one H", "HSE06": 2.55, "r²SCAN": 2.47, "PBEsol": 2.22}, {"member": "Sn in place of Zn, with H (built at Zn45), 3.3 Å into the amorphous InGaZn₄O₇ from interface 1: O219, bonded to the added Sn, with bonds to two Zn, one In and one Sn", "HSE06": 1.68, "r²SCAN": 1.58, "PBEsol": 1.43}, {"member": "Sn in place of Zn, with H (built at Zn40), 6.2 Å into the amorphous InGaZn₄O₇ from interface 1: O138, bonded to the added H, with bonds to one H, one In and one Zn", "note": "With the defect in charge +3, 10 bonds beyond the defect's own atoms have formed or broken, so the changes include a rearrangement of the stack."}, {"member": "Sn in place of Zn, with H (built at Zn40), 6.2 Å into the amorphous InGaZn₄O₇ from interface 1: O93, bonded to the added Sn, with bonds to three Zn and one Sn", "note": "With the defect in charge +3, 10 bonds beyond the defect's own atoms have formed or broken, so the changes include a rearrangement of the stack."}]}, {"quantity": "the added atom's Sn 3d₅/₂ binding energy from the valence edge of amorphous InGaZn₄O₇, in eV, with the defect in charge +3", "methods_and_checks": ["XPS binding energies by ΔSCF in VASP 6.6.1, with plane waves to 420 eV and PAW potentials, in the screened hybrid HSE06, the meta-GGA r²SCAN and the GGA PBEsol, each self-consistent. A binding energy is the total energy with one core electron taken from one atom, less the ground state's, with the atoms held. The valence electrons relax about the hole. The hole is spherical and has no spin, and the other core electrons are frozen, so there are no multiplets, spin–orbit splittings, satellites or widths. The structures were relaxed beforehand in our DFT code's HSE06. The runs have the one k-point (¼, ¼, ¼). The electron leaves the cell, and the hole's periodic images are removed by this study's own solution of Komsa and Pasquarello's model, with the layers' calculated optical permittivities. That leaves a lone hole at its nearest interface, with the thick layer on each side going on for ever, and with any layer of under 8.5 Å between them as it is. No layer has free carriers. The defect has the lowest form that a search found near its site, from starts that were built by rule or proposed by learned potentials. It's named as it was built, and its bonds show what it became. Only a few of the added and near atoms have a hole. Most near ones were picked for a bond to an added atom or for the largest change of their potential in our DFT code, so they aren't typical. Each charge has the spin that a search for lower electronic states found in our DFT code, and keeps it with the hole. Of the charges that stayed at the defect, those given are up to three that HSE06 has lowest as the Fermi level crosses the upper half of the gap of amorphous InGaZn₄O₇, with the one at its top, and the neutral one of a bare O vacancy. None under −4 was tried, and those over +4 only for some impurities and added protons. The defect's own images are removed by that model too, with static permittivities, and its cell is lined up with the clean stack at the far atoms. Each binding energy is calculated as a difference from the same line in a gas, and put on an absolute scale by the measured Sn 3d₅/₂ at 492.74 eV in SnH₄ (as given in Avanzino and Jolly, Lawrence Berkeley Laboratory report LBL-3932, 1975, on an old scale that is probably about 0.2 eV low). A shift uses no measured value. The valence edge of amorphous InGaZn₄O₇ is its bulk's, at the layer's middle in the clean stack, in each functional's own bands, and a crystal's includes spin–orbit coupling. Its distance from this cell's last filled level is our DFT code's, with r²SCAN's for PBEsol. A measurement from the Fermi level is higher by that level's height over the edge. Against measurements, this study's HSE06 values (r²SCAN's at metals) were off on average by 0.32 eV (28.4%) in 55 shifts of atoms at interfaces or defects (with the right sign in 50 of the 51 of 0.3 eV or more), 0.33 eV (12.1%) in 16 shifts between layers (with the right sign in 16 of the 16 of 0.3 eV or more) and 0.42 eV (42% of a typical shift of 1 eV) in 38 lines counted from another element's or from a metal's Fermi level. Our marks are 25% with nine right signs in ten for each of the first two groups, and 0.5 eV for the third. By those, the first misses. Without GeO₂'s values, whose miss led us to change Ge's PAW file, the first group was 0.29 eV (26.6%) off, and the first misses. 49 more measured values have no calculated one. A measured peak's assignment to a bonding is itself often inferred, and some were measured on another shell, as Ga's and Ge's 3d. As a test of the frozen core, HSE06's shifts between gas molecules were set against all-electron ΔSCF in PySCF: Sn 3d was, in one shift, 0.13 eV (4%) too large. Each value is one atom's, in one small model, and atoms of one bonding differ by a few tenths of an eV in a glass. The core is frozen but for the hole."], "members": [{"member": "Sn in place of Zn, with H (built at Zn45), 3.3 Å into the amorphous InGaZn₄O₇ from interface 1: Sn274, added, with bonds to five O"}, {"member": "Sn in place of Zn, with H (built at Zn40), 6.2 Å into the amorphous InGaZn₄O₇ from interface 1: Sn274, added, with bonds to six O", "note": "With the defect in charge +3, 10 bonds beyond the defect's own atoms have formed or broken, so the changes include a rearrangement of the stack."}]}]}